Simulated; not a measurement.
{"defect": "a vacancy of In", "place": "0.3 Å into the In₀.₅Ga₀.₅As from interface 2, the lower cation-terminated (001) face of In₀.₅Ga₀.₅As under Al₂O₃", "stack": "Al₂O₃ on cation-terminated In₀.₅Ga₀.₅As(001)", "series": ["the In vacancy in a stack of Al₂O₃ on cation-terminated In₀.₅Ga₀.₅As(001), by its depth at interface 2, the lower cation-terminated (001) face of In₀.₅Ga₀.₅As under Al₂O₃"], "model": "The clean cell has 262 atoms and is 11.8 × 11.7 Å in the plane. It repeats 19 Å of In₀.₅Ga₀.₅As and 13 Å of amorphous Al₂O₃, with no vacuum. The cell is a periodic stack of 19 Å of In₀.₅Ga₀.₅As(001), at its own r²SCAN lattice in the plane, and 13 Å of amorphous Al₂O₃, of about 3.2 g/cm³. The alloy is ordered, with In and Ga in alternate planes that are normal to the interface. The channel's two faces have 19 In–O, 14 Ga–O and 2 Ga–H bonds. The film has just enough oxygen to close every shell. The learned potentials NEP89 and PET-MAD melted the film and cooled it over about 140 ps, with restraints that kept the faces' chosen bonds, the layers and a small dipole, and kept it from crystallising. It was chosen from several such quenches for a clean gap and a weak field in the channel, in r²SCAN. r²SCAN made and undid 12 defects in it, to let it settle, and relaxed its atoms and its period. A real interface has many local structures, and this is only one model. The disorder of so small a cell leaves a built-in field of about 0.5 V/nm in the film, in HSE06, which shifts its levels with depth.", "method": "Plane-wave PAW DFT in our DFT code, with waves that fade out about a cutoff of 510 eV and end at 561, the one k-point (¼, ¼, ¼) and 0.01 eV of Gaussian smearing. The meta-GGA r²SCAN and the screened hybrid HSE06 each relaxed all the atoms, at a fixed lattice. The learned potential PET-MAD, which knows no charge, relaxed 60 starts near this site and proposed 22 forms. Rough neutral single points, and then the relaxed states' orbitals, suggested which charges could be stable with the Fermi level between about -1.6 and 2.5 eV on HSE06's scale below. No charge past ±4 was tried, nor past ±2 in a cell that differs from the clean one only by an O atom or an added H. r²SCAN relaxed the likeliest forms, and some that were built by rule, with the charge +3, +2, +1, 0, −1, −2 or −3. In each charge that it held, it also relaxed any new form among the lowest two that another learned potential found from those forms and 32 or more distortions. That search had two rounds, whose starts and forms are counted together, repeats included. The second had more and other distortions, and handed up to twice as many forms to r²SCAN. HSE06 relaxed the lowest of them and further starts, with the charge +3, +2, +1, 0, −1, −2 or −3. Each charge's lowest state was then solved again, in every functional, with a free spin and a search for lower electronic states. A charge counts only if it stays at the defect. Its periodic images are removed by this study's own solution of Komsa and Pasquarello's model, with a Gaussian charge and a fitted dipole between layers of calculated permittivity, lined up at the far atoms. As a check, HSE06 relaxed each state again in a cell of twice the area, without that search. A layer's band edges are calculated apart, in the same functional on a k-mesh, and lined up by the potential at its inner atoms. They are the bulk material's, and lack a thin layer's confinement, though a monolayer's are those of the lone sheet. A crystal's have r²SCAN's shift from spin–orbit coupling, which nothing else has, and a glass's lie in the tails of its bands. No energy has vibrations or temperature.", "known_errors": "Against 10 measured levels of dangling bonds at Si and SiC under SiO₂, HSE06 was 0.58 eV off on average (28% of the gap). That failed our check, as it did no better between like cases than predicting no change. On Si its +1/0 levels were on average 0.31 eV too low (28%), and its 0/−1 levels 0.13 eV too high (12%). On SiC those of a C adatom over a second-layer C, which may not be the measured centre, were 2.01 eV too high (62%). Against 46 measured levels of main-group defects in bulk crystals, placed in the middle of such stacks' channels, HSE06 gave a value for 43, and was 0.13 eV off on average (7% of the gap). That missed our marks, but beat predicting no change between like cases. Against 24 measured levels of transition metals placed likewise, HSE06 was 0.18 eV off on average (13% of the gap). That passed our check. Against 9 measured levels in insulators, which are less surely assigned, HSE06 gave a value for 7, and was 0.54 eV off on average (8% of the insulator's calculated gap), mostly too low. That missed our marks, but beat predicting no change between like cases. Against 36 measured valence offsets at insulators, HSE06 was 0.73 eV off on average (36% of their size), mostly too low. That missed our marks, but beat predicting no change between like cases. HSE06's isotropic hyperfine couplings were a median of 22% from 9 measured ones. That missed our marks, but beat predicting no change between like cases. This stack's HSE06 barrier for holes from In₀.₅Ga₀.₅As into amorphous Al₂O₃, as a mean over its interfaces, is 0.50 eV (19%) under one laboratory's measurement. This stack's HSE06 barrier for electrons from the valence edge of In₀.₅Ga₀.₅As into amorphous Al₂O₃, as a mean over its interfaces, is 0.08 eV (2%) under the median of 2 laboratories' measurements. A 4×4 k-mesh moved r²SCAN's formation energies of seven defects by up to 0.03 eV (about 1%) in a stack on Si that is 12 Å wide, and a Si vacancy's by 0.18 eV (about 5%) in one of 11 Å. The search for forms had one round unless the method says two, and it can miss a lower one, above all in a glass. After one round, a harder search put some charge over 0.1 eV lower in r²SCAN in 18 of 70 random defects, by 0.55 eV on average (19% of those formation energies) and up to 1.3. After two, a third round did so in 8 of 50 others, by 0.47 eV on average (23% of those formation energies) and up to 1.0. A state with fewer than two unpaired electrons had our DFT code's light search for lower electronic states, and its standard one lowered none of 180 such states. In 139 defects, VASP's r²SCAN levels on the same structures differed by 0.02 eV on average (0.8% of the first layer's HSE06 gap).", "notes": ["In HSE06's charge +1 a neighbouring As has moved into the vacant site and left its own, which makes another defect. So a level between such a charge and another joins two different defects.", "In HSE06 these atoms have left their sites in the clean stack, by up to 3.4 Å: in charge +2, As16 and O251; in charge +1, 0, −1, −2 and −3, O251. The energies and levels of such a charge include that rearrangement.", "In charge +2 the atoms ended in different forms in HSE06 and r²SCAN, so part of their difference is one of structure.", "In HSE06's charge −1 the stack has rebonded well beyond the defect, and an atom over 5 Å away has moved by over 1 Å. Its energy and levels include that rearrangement.", "A cell of twice the area moves HSE06's energy of charge 0 by -0.16 eV and −1 by -0.18 eV, so the values aren't converged to better than that.", "In a cell of twice the area, charge +1 relaxed to other bonds, which is part of its change there.", "At a level outside the gap of In₀.₅Ga₀.₅As, one of the two charges would in time give its carrier to those bands. It stays at the defect here, since this thin cell's gap is wider or its own atoms hold it.", "In the cell of twice the area, the stack rearranged far from the defect in charge −2, so that gives no check."], "conventions": "Edges, levels and orbitals count from each functional's own valence edge of In₀.₅Ga₀.₅As, where that layer comes nearest to the defect. A formation energy has the Fermi level there, and exchanges atoms with tetragonal In. A solid element has its r²SCAN structure, a dense k-mesh, and no spin unless it's Cr, Mn, Fe, Co or Ni. A hybrid's energy for a metal is a doubtful zero, as the program often warned there of an unstable state, and its search lowered Co and Ni by 0.1 to 0.3 eV an atom. Atoms keep their numbers in the clean stack. The near atoms' places count from the defect's centre, with z across the layers. Each is at its periodic image nearest that, so a bond may cross the cell's edge. An IAO charge is an atom's charge in our DFT code's intrinsic atomic orbitals. A distortion includes any shift of whole layers against each other, which so small a cell can exaggerate.", "the_site_in_the_clean_stack_in_HSE06": {"atoms": [{"atom": "In1", "bonds_angstrom": ["O 2.082", "O 2.131", "O 2.287", "As 2.641", "As 2.759"]}], "distances_between_its_neighbours_angstrom": [2.78, 2.86, 3.36, 3.39, 3.69, 3.71]}, "band_edges_eV": {"HSE06": {"In₀.₅Ga₀.₅As": {"valence": 0.0}, "amorphous Al₂O₃": {"valence": -1.93, "conduction": 3.51}}, "HISS": {"In₀.₅Ga₀.₅As": {"valence": 0.0, "conduction": 0.84}, "amorphous Al₂O₃": {"valence": -2.41, "conduction": 4.09}}, "TASK": {"In₀.₅Ga₀.₅As": {"valence": 0.0}, "amorphous Al₂O₃": {"valence": -1.45, "conduction": 4.66}}, "r²SCAN": {"In₀.₅Ga₀.₅As": {"valence": 0.0, "conduction": 0.19}, "amorphous Al₂O₃": {"valence": -1.32, "conduction": 3.05}}, "G₀W₀ from HSE06, in the bulk crystal, on HSE06's scale, with no like correction to the defect's levels": {"known_error": "G₀W₀'s edges aren't shown to be better than the hybrids'. It has no vertex terms or vibrations, its gap of Si is 1.41 eV, or 26% over the 1.12 measured at room temperature, and a start from r²SCAN made seven crystals' gaps 6 to 15% narrower.", "In₀.₅Ga₀.₅As": {"valence": -0.53}}}, "lowest held charges as the Fermi level rises through the gap of In₀.₅Ga₀.₅As": {"HSE06": ["+1", "−1"], "HISS": ["+1", "−1"], "TASK": ["+1", "−1"], "r²SCAN": ["+1", "−1"]}, "charge_transition_levels": [{"charges": "+2/+1", "against In₀.₅Ga₀.₅As": {"under the valence edge": ["HSE06", "HISS", "TASK", "r²SCAN"]}, "in_HSE06": {"both_charges_can_be_the_lowest": true, "mass_weighted_distortion_angstrom_root_u": 14.0, "note": "The two charges differ in their bonds, so the distortion and any relaxation energy include that rebonding, which may have a barrier.", "from the edges of amorphous Al₂O₃, eV": {"over_valence": 1.27, "under_conduction": 4.17}, "at the fixed atoms of charge +2": {"vertical_level_eV": 0.24, "relaxation_energy_eV": 0.9}, "eV in a cell of twice the area": -0.78}}, {"charges": "+1/0", "against In₀.₅Ga₀.₅As": {"over the conduction edge": ["HSE06", "HISS"], "in the gap": ["TASK"]}, "in_HSE06": {"both_charges_can_be_the_lowest": false, "mass_weighted_distortion_angstrom_root_u": 39.6, "note": "The two charges differ in their bonds, so the distortion and any relaxation energy include that rebonding, which may have a barrier.", "from the edges of In₀.₅Ga₀.₅As, eV": {"under_conduction": -0.3}, "from the edges of amorphous Al₂O₃, eV": {"over_valence": 2.75, "under_conduction": 2.69}, "eV in a cell of twice the area": 0.64}}, {"charges": "+1/−1", "against In₀.₅Ga₀.₅As": {"in the gap": ["HSE06", "HISS", "TASK", "r²SCAN"]}, "in_HSE06": {"both_charges_can_be_the_lowest": true, "mass_weighted_distortion_angstrom_root_u": 37.9, "note": "The two charges differ in their bonds, so the distortion and any relaxation energy include that rebonding, which may have a barrier.", "from the edges of In₀.₅Ga₀.₅As, eV": {"under_conduction": 0.18}, "from the edges of amorphous Al₂O₃, eV": {"over_valence": 2.27, "under_conduction": 3.17}, "eV in a cell of twice the area": 0.24}}, {"charges": "0/−1", "eV": {"HISS": 0.05, "TASK": -0.38}, "against In₀.₅Ga₀.₅As": {"under the valence edge": ["HSE06", "TASK"], "in the gap": ["HISS"]}, "in_HSE06": {"both_charges_can_be_the_lowest": false, "mass_weighted_distortion_angstrom_root_u": 5.1, "from the edges of amorphous Al₂O₃, eV": {"over_valence": 1.79, "under_conduction": 3.64}, "at the fixed atoms of charge 0": {"vertical_level_eV": 0.33}, "eV in a cell of twice the area": -0.16}}, {"charges": "−1/−2", "against In₀.₅Ga₀.₅As": {"over the conduction edge": ["HSE06", "HISS", "TASK", "r²SCAN"]}, "in_HSE06": {"both_charges_can_be_the_lowest": false, "note": "The two charges differ in their bonds, so the distortion and any relaxation energy include that rebonding, which may have a barrier.", "from the edges of In₀.₅Ga₀.₅As, eV": {"under_conduction": -0.94}, "from the edges of amorphous Al₂O₃, eV": {"over_valence": 3.39, "under_conduction": 2.05}, "at the fixed atoms of charge −2": {"relaxation_energy_eV": 1.17}}}, {"charges": "−1/−3", "eV": {"HSE06": 1.13, "HISS": 1.33, "TASK": 0.97, "r²SCAN": 0.81}, "against In₀.₅Ga₀.₅As": {"over the conduction edge": ["HSE06", "HISS", "TASK", "r²SCAN"]}, "in_HSE06": {"both_charges_can_be_the_lowest": true, "mass_weighted_distortion_angstrom_root_u": 16.8, "note": "The two charges differ in their bonds, so the distortion and any relaxation energy include that rebonding, which may have a barrier.", "from the edges of In₀.₅Ga₀.₅As, eV": {"over_valence": 1.13, "under_conduction": -0.61}, "from the edges of amorphous Al₂O₃, eV": {"over_valence": 3.06}, "eV in a cell of twice the area": 1.2}}, {"charges": "−2/−3", "eV": {"HSE06": 0.81, "TASK": 0.71, "r²SCAN": 0.57}, "against In₀.₅Ga₀.₅As": {"over the conduction edge": ["HSE06", "HISS", "r²SCAN"], "in the gap": ["TASK"]}, "in_HSE06": {"both_charges_can_be_the_lowest": false, "from the edges of In₀.₅Ga₀.₅As, eV": {"over_valence": 0.81}, "from the edges of amorphous Al₂O₃, eV": {"over_valence": 2.74, "under_conduction": 2.7}, "at the fixed atoms of charge −2": {"relaxation_energy_eV": 0.3}}}], "charge_states": [{"charge": "+2", "formation_energy_eV": {"HSE06": 2.78, "HISS": 2.97, "r²SCAN": 3.54}, "in_HSE06": {"atoms": [{"atom": "O119", "bonds_angstrom": {"As16": 1.786, "Al161": 1.846, "Ga4": 1.992}, "bond_angles_degrees": [91.6, 98.8, 169.5], "iao_charge": -0.81, "iao_charge_in_the_clean_stack": -0.86}, {"atom": "O251", "bonds_angstrom": {"As16": 1.761, "Al161": 2.049, "Al144": 2.088, "Al179": 2.192}, "bond_angles_degrees": [85.1, 89.7, 92.5, 118.7, 129.1, 145.6], "iao_charge_in_the_clean_stack": -0.87}, {"atom": "O121", "bonds_angstrom": {"As16": 1.846, "Al197": 1.89, "Al258": 1.95}, "bond_angles_degrees": [114.7, 119.3, 120.0]}, {"atom": "As9", "bonds_angstrom": {"Ga18": 2.434, "Ga2": 2.486, "In17": 2.59}, "bond_angles_degrees": [104.1, 113.8, 126.4], "iao_charge": -0.09}, {"atom": "As16", "bonds_angstrom": {"O251": 1.761, "O119": 1.786, "O121": 1.846}, "bond_angles_degrees": [87.3, 91.7, 106.7], "iao_charge": 1.33, "iao_charge_in_the_clean_stack": -0.22}, {"atom": "Ga8", "bonds_angstrom": {"O128": 1.86, "O120": 1.874, "As15": 2.543, "In19": 2.839}, "bond_angles_degrees": [96.6, 100.7, 103.3, 107.1, 112.1, 132.9], "iao_charge": 0.6}, {"atom": "In19", "bonds_angstrom": {"As32": 2.661, "As27": 2.749, "As11": 2.754, "Ga8": 2.839}, "bond_angles_degrees": [91.1, 97.9, 98.8, 100.6, 104.1, 154.9], "iao_charge_in_the_clean_stack": 0.24}, {"atom": "Ga22", "bonds_angstrom": {"As30": 2.409, "As31": 2.44, "As13": 2.457}, "bond_angles_degrees": [114.2, 116.8, 123.9], "iao_charge": 0.25, "iao_charge_in_the_clean_stack": 0.12}], "distances_across_the_defect_angstrom": {"O251–As16": 1.76, "O119–As16": 1.79, "O121–As16": 1.85, "O119–O251": 2.45, "O251–O121": 2.59, "O119–O121": 2.91}, "new_bonds_angstrom": {"Ga8–In19": 2.84, "As16–O119": 1.79, "As16–O121": 1.85, "As16–O251": 1.76, "O133–Al157": 2.2, "Al144–O186": 1.95, "Al161–O251": 2.05, "O165–Al213": 1.76, "Al179–O251": 2.19}, "broken_bonds_angstrom": {"Ga8–As16": 4.23, "As16–In19": 4.57, "As16–Ga22": 5.8, "Al213–O251": 3.68}, "largest_move_of_a_host_atom_angstrom": {"within 5 Å": 3.42, "beyond": 0.55}, "hirshfeld_spins": {"As9": 0.63}, "hyperfine_couplings_MHz": [{"atom": "As9", "isotope": "As-75", "isotropic": 39.7, "principal_values": [-174.9, -171.3, 465.3]}, {"atom": "In17", "isotope": "In-115", "isotropic": -172.1, "principal_values": [-178.5, -175.6, -162.2]}, {"atom": "As25", "isotope": "As-75", "isotropic": 24.8, "principal_values": [0.6, 2.1, 71.6]}, {"atom": "As26", "isotope": "As-75", "isotropic": 16.3, "principal_values": [-1.3, 0.0, 50.2]}], "localised_orbitals": [{"spin": "down", "filling": 0.0, "share_on_the_near_atoms": 0.63}], "near_atoms_angstrom": {"As16": [-0.04, -0.28, -1.03], "O119": [1.2, -1.39, -0.38], "O121": [0.84, 1.27, -1.51], "O251": [0.26, -2.61], "As9": [1.25, 1.71, 1.87], "O126": [-1.93, 2.26, -0.92], "Al197": [-0.23, 2.83, -1.5], "Al161": [1.98, -1.9, -1.97], "Ga4": [2.42, -2.57], "Al213": [-2.56, 1.34, -2.31], "Al258": [-2.71], "O236": [2.99, -0.55, -2.28], "O201": [1.31, -3.42], "In19": [-0.93, -2.53, 2.85], "Ga2": [2.26, 3.21, 0.16], "O118": [0.68, 3.89, -0.5], "Ga8": [-3.03, -2.54, 0.94], "H122": [3.22, -0.77], "O128": [-3.48, -0.38], "Ga18": [2.46, 3.36], "O120": [-4.11, 0.22], "Al179": [-0.09, 0.2, -4.4], "In17": [-0.49, 3.2, 3.07], "As11": [0.99, -4.17, 1.74], "Al144": [-0.12, -2.64, -3.85], "As27": [0.94, -1.36, 4.49], "Ga22": [-3.68, 0.54, 3.42], "As13": [-4.71, 1.81], "As30": [-2.02, 1.76, 4.66], "As32": [-2.03, -4.19, 4.61], "As15": [-4.72, -4.29], "As31": [-4.77, -1.31, 4.57]}}, "change of HSE06's formation energy in a cell of twice the area, eV": 0.15, "higher_forms_without_the_electronic_search": {"HSE06": [{"eV_higher": 0.22, "new_bonds_angstrom": {"As9–O119": 1.79, "As9–O121": 1.91, "As9–O251": 1.71, "O165–Al213": 1.78}, "broken_bonds_angstrom": {"Ga2–As9": 4.24, "As9–In17": 4.52, "As9–Ga18": 4.39, "Al213–O251": 2.98}}], "r²SCAN": [{"eV_higher": 0.19, "new_bonds_angstrom": {"As9–O119": 1.8, "As9–O121": 1.94, "As9–O251": 1.72}, "broken_bonds_angstrom": {"Ga2–As9": 4.27, "As9–In17": 4.46, "As9–Ga18": 4.37, "Al213–O251": 2.93}}]}}, {"charge": "+1", "formation_energy_eV": {"r²SCAN": 2.72}, "in_HSE06": {"net_spin_moment_mu_B": 0, "atoms": [{"atom": "O119", "bonds_angstrom": {"As16": 1.817, "Al161": 1.853, "Ga4": 1.954}, "bond_angles_degrees": [91.6, 104.0, 163.4], "iao_charge": -0.81, "iao_charge_in_the_clean_stack": -0.86}, {"atom": "O251", "bonds_angstrom": {"Al144": 1.779, "Al161": 1.906, "As16": 1.95}, "bond_angles_degrees": [92.7, 97.2, 153.5], "iao_charge": -0.88, "iao_charge_in_the_clean_stack": -0.87}, {"atom": "O121", "bonds_angstrom": {"Al258": 1.819, "Al197": 1.876, "As16": 1.889}, "bond_angles_degrees": [107.0, 118.5, 132.9], "iao_charge": -0.81}, {"atom": "As9", "bonds_angstrom": {"Ga18": 2.421, "Ga2": 2.473, "In17": 2.595, "As16": 2.766}, "bond_angles_degrees": [99.6, 100.1, 105.7, 114.1, 116.0, 120.4], "iao_charge": -0.24}, {"atom": "As16", "bonds_angstrom": {"O119": 1.817, "O121": 1.889, "O251": 1.95, "As9": 2.766}, "bond_angles_degrees": [77.6, 82.4, 84.6, 88.4, 106.1, 157.4], "iao_charge": 1.2, "iao_charge_in_the_clean_stack": -0.22}, {"atom": "Ga8", "bonds_angstrom": {"O128": 1.862, "O120": 1.878, "As15": 2.554, "In19": 2.816}, "bond_angles_degrees": [97.0, 98.0, 104.0, 108.3, 110.1, 133.7], "iao_charge": 0.58}, {"atom": "In19", "bonds_angstrom": {"As32": 2.657, "As27": 2.733, "As11": 2.737, "Ga8": 2.816}, "bond_angles_degrees": [91.8, 96.8, 100.3, 101.2, 104.2, 153.3], "iao_charge_in_the_clean_stack": 0.24}, {"atom": "Ga22", "bonds_angstrom": {"As30": 2.407, "As13": 2.444, "As31": 2.445}, "bond_angles_degrees": [113.3, 118.7, 123.2], "iao_charge": 0.25, "iao_charge_in_the_clean_stack": 0.12}], "distances_across_the_defect_angstrom": {"O119–As16": 1.82, "O121–As16": 1.89, "O251–As16": 1.95, "O119–O251": 2.36, "O251–O121": 2.53, "As9–As16": 2.77}, "new_bonds_angstrom": {"Ga8–In19": 2.82, "As9–As16": 2.77, "As16–O119": 1.82, "As16–O121": 1.89, "As16–O251": 1.95, "Al161–O251": 1.91, "O165–Al213": 1.8, "Al190–O228": 2.01, "Al197–O249": 1.79}, "broken_bonds_angstrom": {"Ga8–As16": 4.38, "As16–In19": 4.43, "As16–Ga22": 5.62, "O126–Al197": 3.48, "Al190–O198": 2.65, "Al213–O251": 3.75, "O249–Al258": 2.54}, "largest_move_of_a_host_atom_angstrom": {"within 5 Å": 3.29, "beyond": 0.56}, "included_correction_for_periodic_images_eV": 0.05, "near_atoms_angstrom": {"As16": [0.01, -0.53], "O119": [1.49, -1.27, -0.11], "O121": [1.19, 1.27], "O251": [0.35, -1.04, -2.17], "As9": [1.23, 1.5], "O126": [-2.25, 2.04, -0.81], "Al161": [1.93, -2.02, -1.75], "Al213": [-2.56, 1.31, -2.32], "Ga4": [2.56, -2.61, 0.84], "Al258": [2.39, -2.81], "Al197": [0.86, 3.08, -1.99], "In19": [-0.86, -2.54, 2.91], "O201": [-1.19, 1.39, -3.53], "O236": [3.08, -0.9, -2.4], "Ga8": [-2.95, -2.52, 1.02], "Al144": [-0.24, -2.3, -3.28], "O128": [-2.1, -3.5, -0.32], "Ga2": [2.59, 3.15, 0.36], "Ga18": [2.46, 3.28], "O120": [-4.0, -1.16, 0.26], "O118": [3.96, -0.57], "In17": [-0.35, 3.09, 2.9], "H122": [3.67], "As11": [1.02, -4.19, 1.8], "As27": [1.01, -1.34, 4.5], "Ga22": [-3.63, 0.55, 3.48], "As30": [-1.92, 1.79, 4.63], "As13": [-4.72, 1.83, 1.7], "As15": [-4.65, -4.31, 1.69], "As32": [-2.0, -4.21, 4.63], "As31": [-4.7, -1.32, 4.63]}}, "change of HSE06's formation energy in a cell of twice the area, eV": 0.03, "higher_forms_without_the_electronic_search": {"r²SCAN": [{"net_spin_moment_mu_B": 0, "new_bonds_angstrom": {"Ga8–In19": 2.83, "As16–O119": 1.8, "As16–O121": 1.91, "As16–O251": 1.87, "Al161–O251": 1.93}, "broken_bonds_angstrom": {"Ga8–As16": 4.17, "As16–In19": 4.23, "As16–Ga22": 5.45, "Al213–O251": 3.64}}, {"eV_higher": 0.5, "net_spin_moment_mu_B": 0, "new_bonds_angstrom": {"As9–O119": 1.82, "As9–O121": 2.15, "As9–O251": 1.73}, "broken_bonds_angstrom": {"Ga2–As9": 4.28, "As9–In17": 4.35, "As9–Ga18": 4.28, "Al213–O251": 2.87}}, {"eV_higher": 1.08, "net_spin_moment_mu_B": 0, "new_bonds_angstrom": {"Ga8–In19": 2.76, "As9–As16": 2.43, "As16–O119": 1.89, "As16–O121": 1.84, "O133–Al157": 2.15, "Al144–O186": 1.98, "Al161–O251": 1.9, "Al179–O251": 1.99, "Al190–O228": 2.05, "Al197–O249": 1.78, "O251–Al258": 2.05}, "broken_bonds_angstrom": {"Ga8–As16": 5.89, "As16–In19": 5.14, "As16–Ga22": 6.81, "O126–Al197": 3.57, "Al190–O198": 2.82, "Al213–O251": 4.03, "O249–Al258": 2.91}}]}}, {"charge": "0", "formation_energy_eV": {"HSE06": 2.94, "HISS": 3.27}, "in_HSE06": {"atoms": [{"atom": "O119", "bonds_angstrom": {"Al161": 1.698, "Ga4": 1.784}, "bond_angles_degrees": [122.0], "iao_charge": -0.9, "iao_charge_in_the_clean_stack": -0.86}, {"atom": "O251", "bonds_angstrom": {"Al161": 1.755, "Al179": 1.803, "Al144": 1.834}, "bond_angles_degrees": [96.5, 96.5, 136.5], "iao_charge": -0.93, "iao_charge_in_the_clean_stack": -0.87}, {"atom": "O121", "bonds_angstrom": {"Al258": 1.782, "Al197": 1.803, "Ga2": 1.917}, "bond_angles_degrees": [88.3, 110.3, 128.5], "iao_charge": -0.86}, {"atom": "As9", "bonds_angstrom": {"As16": 2.406, "Ga18": 2.504, "Ga2": 2.528, "In17": 2.636}, "bond_angles_degrees": [94.3, 104.0, 109.8, 111.6, 112.3, 123.1], "iao_charge": -0.07}, {"atom": "As16", "bonds_angstrom": {"As9": 2.406, "Ga22": 2.568, "In19": 2.697}, "bond_angles_degrees": [105.5, 110.6, 111.5], "iao_charge": 0.08, "iao_charge_in_the_clean_stack": -0.22}, {"atom": "Ga2", "bonds_angstrom": {"H122": 1.544, "O118": 1.838, "O121": 1.917, "As9": 2.528}, "bond_angles_degrees": [85.9, 105.7, 105.8, 107.6, 112.0, 137.5], "iao_charge": 0.68}, {"atom": "As10", "bonds_angstrom": {"Ga20": 2.479, "In21": 2.596, "In7": 2.636}, "bond_angles_degrees": [91.2, 99.7, 116.6], "iao_charge": -0.26}, {"atom": "Ga8", "bonds_angstrom": {"O128": 1.838, "O120": 1.839, "O175": 1.979, "As15": 2.401}, "bond_angles_degrees": [81.5, 81.7, 111.4, 112.3, 131.0, 133.7], "iao_charge": 0.9}], "distances_across_the_defect_angstrom": {"As9–As16": 2.41, "O251–O121": 2.96, "O119–O251": 3.02, "O119–O121": 3.63, "O119–As16": 3.64, "O121–As9": 3.7}, "new_bonds_angstrom": {"Ga2–O121": 1.92, "Ga8–O175": 1.98, "As9–As16": 2.41, "Al143–O184": 1.83, "Al144–O186": 1.92, "Al161–O251": 1.76, "O165–Al213": 1.78, "Al179–O251": 1.8, "O209–Al233": 2.1, "O219–Al226": 2.03, "Al220–O228": 2.0}, "broken_bonds_angstrom": {"Ga2–As10": 3.52, "Ga8–As16": 4.06, "In99–O184": 3.13, "O112–Al143": 2.68, "O124–Al161": 3.68, "Al172–O186": 2.6, "Al213–O251": 3.53}, "largest_move_of_a_host_atom_angstrom": {"beyond": 0.98}, "hirshfeld_spins": {"As16": 0.57}, "hyperfine_couplings_MHz": [{"atom": "As16", "isotope": "As-75", "isotropic": 179.3, "principal_values": [-17.6, -13.3, 568.6]}, {"atom": "In19", "isotope": "In-115", "isotropic": -111.1, "principal_values": [-120.5, -117.4, -95.4]}, {"atom": "As9", "isotope": "As-75", "isotropic": 11.0, "principal_values": [-19.4, -5.1, 57.4]}, {"atom": "Ga22", "isotope": "Ga-69", "isotropic": -40.7, "principal_values": [-53.8, -52.2, -16.2]}], "localised_orbitals": [{"eV": 0.36, "spin": "down", "filling": 0.0, "share_on_the_near_atoms": 0.56, "largest_shares": {"As16": 0.45}}], "included_correction_for_periodic_images_eV": -0.01, "near_atoms_angstrom": {"O119": [-1.89, -0.43], "As16": [-0.55, 1.95], "As9": [0.63, 1.04, 2.03], "O121": [1.51, -1.64], "Ga2": [2.29, -0.01], "Al161": [1.41, -1.5, -2.07], "O126": [-2.13, 2.05], "Al197": [-0.53, 2.71], "O251": [0.06, -0.98, -3.06], "O118": [0.23, 3.62, -0.32], "O236": [2.75, -0.44], "H122": [2.99, 2.14, 0.01], "Ga4": [2.5, -2.71, 0.5], "Al213": [-2.72, 1.08, -2.37], "Al258": [2.15, 1.35, -2.82], "O201": [-1.32, 1.3, -3.48], "O128": [-2.09, -3.63, -0.33], "In19": [-0.23, -2.77, 3.15], "Ga18": [2.5, 3.42], "Al179": [-0.19, 0.16, -4.44], "In17": [-0.45, 3.18, 3.13], "Ga22": [-3.25, 0.37, 3.16], "Al144": [-0.1, -2.52, -4.04], "O120": [-4.62, -1.41, -0.03], "Ga8": [-3.78, -3.04, 0.09], "O175": [-3.91, -2.93, -1.88], "As10": [3.87, 4.41, 1.43], "As15": [-4.87, -4.48], "In21": [5.48, 3.17, 3.05], "Ga20": [2.77, -5.8, 3.04], "In7": [5.91, 5.39, 0.08]}}, "change of HSE06's formation energy in a cell of twice the area, eV": -0.16}, {"charge": "−1", "formation_energy_eV": {"HSE06": 2.8, "HISS": 3.32, "r²SCAN": 3.0}, "in_HSE06": {"net_spin_moment_mu_B": 0, "atoms": [{"atom": "O119", "bonds_angstrom": {"Al161": 1.691, "Ga4": 1.786}, "bond_angles_degrees": [124.2], "iao_charge": -0.9, "iao_charge_in_the_clean_stack": -0.86}, {"atom": "O251", "bonds_angstrom": {"Al161": 1.758, "Al179": 1.8, "Al144": 1.83}, "bond_angles_degrees": [96.6, 96.8, 136.5], "iao_charge": -0.93, "iao_charge_in_the_clean_stack": -0.87}, {"atom": "O121", "bonds_angstrom": {"Al258": 1.778, "Al197": 1.796, "Ga2": 1.945}, "bond_angles_degrees": [87.8, 108.8, 129.2], "iao_charge": -0.87}, {"atom": "As9", "bonds_angstrom": {"As16": 2.479, "Ga2": 2.482, "Ga18": 2.489, "In17": 2.617}, "bond_angles_degrees": [95.2, 107.1, 109.7, 111.6, 115.0, 116.1], "iao_charge": -0.07}, {"atom": "As16", "bonds_angstrom": {"As9": 2.479, "Ga22": 2.517, "In19": 2.667}, "bond_angles_degrees": [98.3, 98.4, 102.8], "iao_charge": -0.07, "iao_charge_in_the_clean_stack": -0.22}, {"atom": "Ga2", "bonds_angstrom": {"H122": 1.554, "O118": 1.859, "O121": 1.945, "As9": 2.482}, "bond_angles_degrees": [84.9, 103.0, 106.3, 111.3, 113.6, 132.4]}, {"atom": "As10", "bonds_angstrom": {"Ga20": 2.484, "In21": 2.604, "In7": 2.636}, "bond_angles_degrees": [90.4, 101.0, 116.1], "iao_charge": -0.26}, {"atom": "Ga8", "bonds_angstrom": {"O128": 1.836, "O120": 1.839, "O175": 1.997, "As15": 2.4}, "bond_angles_degrees": [81.1, 81.3, 110.9, 112.3, 130.9, 134.5]}], "distances_across_the_defect_angstrom": {"As9–As16": 2.48, "O251–O121": 2.96, "O119–O251": 3.03, "O119–As16": 3.47, "O119–O121": 3.67, "O121–As9": 3.67}, "new_bonds_angstrom": {"Ga2–O121": 1.94, "Ga8–O175": 2.0, "As9–As16": 2.48, "O133–Al157": 2.15, "Al143–O184": 1.83, "Al144–O186": 1.92, "Al161–O251": 1.76, "O165–Al213": 1.78, "Al179–O251": 1.8, "O209–Al233": 2.11, "O219–Al226": 2.02, "Al220–O228": 2.01}, "broken_bonds_angstrom": {"Ga2–As10": 3.51, "Ga8–As16": 3.83, "In99–O184": 3.14, "O112–Al143": 2.7, "O124–Al161": 3.7, "Al172–O186": 2.62, "Al213–O251": 3.53}, "largest_move_of_a_host_atom_angstrom": {"beyond": 1.01}, "included_correction_for_periodic_images_eV": 0.0, "near_atoms_angstrom": {"As16": [-1.24, -0.56, 1.56], "As9": [0.6, 1.04, 1.99], "O119": [1.24, -1.93, -0.44], "O121": [1.51, -1.64], "Ga2": [2.27, 0.01], "Al161": [1.41, -1.51, -2.07], "O126": [-2.14, 2.08, -1.01], "Al197": [2.73], "O251": [0.06, -0.98, -3.06], "O236": [2.75, -0.44], "O118": [0.26, 3.64, -0.32], "H122": [3.01, 2.16, -0.16], "Ga4": [2.5, -2.73], "Al213": [-2.72, 1.09, -2.35], "Al258": [2.14, 1.36, -2.8], "O201": [-1.34, 1.3, -3.5], "In19": [-0.36, -2.58, 3.05], "Ga18": [2.46, 0.15, 3.4], "O128": [-2.09, -3.65, -0.33], "Ga22": [-3.06, 3.09], "Al179": [-0.19, 0.17, -4.43], "In17": [-0.45, 3.14, 3.14], "Al144": [-0.1, -2.52, -4.04], "O120": [-4.63, -1.42, -0.02], "Ga8": [-3.77, -3.04, 0.11], "O175": [-3.91, -2.93, -1.88], "As10": [3.85, 4.41, 1.44], "As15": [-4.88, -4.48], "In21": [5.49, 3.16, 3.04], "Ga20": [2.74, -5.78, 3.03], "In7": [5.89, 5.4, 0.1]}}, "change of HSE06's formation energy in a cell of twice the area, eV": -0.18}, {"charge": "−2", "formation_energy_eV": {"HSE06": 4.26, "HISS": 4.99, "r²SCAN": 4.05}, "in_HSE06": {"atoms": [{"atom": "O119", "bonds_angstrom": {"Al161": 1.694, "Ga4": 1.788}, "bond_angles_degrees": [121.3], "iao_charge": -0.9, "iao_charge_in_the_clean_stack": -0.86}, {"atom": "O251", "bonds_angstrom": {"Al161": 1.76, "Al179": 1.802, "Al144": 1.832}, "bond_angles_degrees": [96.5, 96.7, 136.7], "iao_charge": -0.93, "iao_charge_in_the_clean_stack": -0.87}, {"atom": "O121", "bonds_angstrom": {"Al258": 1.784, "Al197": 1.8, "Ga2": 1.966}, "bond_angles_degrees": [86.9, 108.5, 130.9], "iao_charge": -0.87}, {"atom": "As9", "bonds_angstrom": {"Ga18": 2.459, "Ga2": 2.466, "In17": 2.601}, "bond_angles_degrees": [94.5, 107.5, 110.4]}, {"atom": "As16", "bonds_angstrom": {"Ga22": 2.443, "Ga8": 2.496, "In19": 2.598}, "bond_angles_degrees": [95.6, 95.9, 109.9], "iao_charge_in_the_clean_stack": -0.22}, {"atom": "Ga2", "bonds_angstrom": {"H122": 1.557, "O118": 1.857, "O121": 1.966, "As9": 2.466}, "bond_angles_degrees": [85.1, 103.5, 104.1, 105.4, 117.4, 132.0], "iao_charge": 0.63}, {"atom": "As10", "bonds_angstrom": {"Ga20": 2.481, "In21": 2.594, "In7": 2.671}, "bond_angles_degrees": [94.0, 101.0, 118.1], "iao_charge": -0.26}, {"atom": "O124", "bonds_angstrom": {"Al187": 1.677, "Ga4": 1.802}, "bond_angles_degrees": [143.1], "iao_charge": -0.9, "iao_charge_in_the_clean_stack": -0.86}], "distances_across_the_defect_angstrom": {"As9–As16": 2.96, "O119–O251": 3.01, "O251–O121": 3.03, "O121–As9": 3.51, "O119–O121": 3.71, "O119–As16": 3.72}, "new_bonds_angstrom": {"Ga2–O121": 1.97, "O133–Al157": 2.21, "Al144–O186": 1.94, "Al161–O251": 1.76, "O165–Al213": 1.78, "Al179–O251": 1.8, "O219–Al226": 2.11}, "broken_bonds_angstrom": {"Ga2–As10": 3.54, "O124–Al161": 3.6, "Al172–O186": 2.58, "Al213–O251": 3.58}, "largest_move_of_a_host_atom_angstrom": {"beyond": 0.99}, "hirshfeld_spins": {"As9": 0.28, "Ga8": 0.09, "Ga2": 0.05}, "hyperfine_couplings_MHz": [{"atom": "As16", "isotope": "As-75", "isotropic": 881.4, "principal_values": [816.1, 830.2, 997.9]}, {"atom": "As9", "isotope": "As-75", "isotropic": 747.9, "principal_values": [656.0, 664.4, 923.4]}, {"atom": "Ga8", "isotope": "Ga-69", "isotropic": 463.2, "principal_values": [435.9, 440.3, 513.3]}, {"atom": "As15", "isotope": "As-75", "isotropic": 83.5, "principal_values": [68.3, 72.2, 110.0]}], "localised_orbitals": [{"eV": 0.39, "spin": "up", "share_on_the_near_atoms": 0.58, "largest_shares": {"As16": 0.2, "Ga8": 0.08, "As15": 0.05}}, {"eV": 1.2, "spin": "down", "filling": 0.0, "share_on_the_near_atoms": 0.53, "largest_shares": {"As9": 0.2, "As16": 0.16, "Ga8": 0.08, "Ga2": 0.04}}], "included_correction_for_periodic_images_eV": 0.15, "near_atoms_angstrom": {"As9": [1.07, 1.86], "O119": [-1.99, -0.44], "O121": [0.86, 1.51, -1.61], "As16": [-1.56, -0.88, 1.82], "Ga2": [1.61, 2.37, -0.01], "Al161": [1.39, -2.07], "O126": [-2.07, 2.17, -0.97], "Al197": [-0.43, 2.77, -1.56], "O251": [0.04, -1.03, -3.06], "O236": [2.77, -0.55, -2.34], "Al213": [-2.64, -2.34], "Ga4": [2.5, -2.73], "Al258": [2.18, 1.24, -2.78], "O118": [0.38, 3.72], "H122": [3.15, 2.28, -0.23], "O201": [-1.28, 1.31, -3.49], "Ga8": [-3.17, -2.46, 0.75], "Ga18": [2.46, 0.23, 3.32], "O128": [-2.19, -3.51, -0.42], "In19": [-0.33, -2.68, 3.23], "In17": [-0.39, 3.14, 3.03], "Al179": [-0.19, 0.12, -4.43], "Ga22": [-3.22, 3.2], "Al144": [-0.16, -2.56, -4.04], "O124": [3.89, -3.51, -0.33], "As10": [3.97, 4.58, 1.42], "Al187": [4.47, -3.94, -1.85], "Ga20": [2.72, -5.76, 3.03], "In21": [5.5, 3.23, 3.02], "In7": [-5.83, 5.68, 0.1]}}, "higher_forms_without_the_electronic_search": {"HSE06": [{"eV_higher": 0.3, "new_bonds_angstrom": {"Ga2–O119": 1.92, "Ga2–O121": 1.92, "In3–O118": 2.18, "As9–As16": 2.77, "O118–Al225": 2.06}, "broken_bonds_angstrom": {"Ga2–As10": 4.67, "Ga2–O118": 4.4}}], "r²SCAN": [{"eV_higher": 0.2, "new_bonds_angstrom": {"Ga2–O119": 1.92, "Ga2–O121": 1.92, "In3–O118": 2.18, "As9–As16": 2.8, "O118–Al225": 2.06}, "broken_bonds_angstrom": {"Ga2–As10": 4.67, "Ga2–O118": 4.4, "O165–Al213": 3.06}}, {"eV_higher": 0.81, "new_bonds_angstrom": {"Ga2–O121": 1.95}, "broken_bonds_angstrom": {"Ga2–As10": 3.53, "O165–Al213": 3.02}}]}}, {"charge": "−3", "formation_energy_eV": {"HSE06": 5.07, "HISS": 5.99, "r²SCAN": 4.62}, "in_HSE06": {"net_spin_moment_mu_B": 0, "atoms": [{"atom": "O119", "bonds_angstrom": {"Al161": 1.689, "Ga4": 1.786}, "bond_angles_degrees": [123.1], "iao_charge": -0.9, "iao_charge_in_the_clean_stack": -0.86}, {"atom": "O251", "bonds_angstrom": {"Al161": 1.763, "Al179": 1.801, "Al144": 1.831}, "bond_angles_degrees": [96.6, 96.8, 136.0], "iao_charge": -0.93, "iao_charge_in_the_clean_stack": -0.87}, {"atom": "O121", "bonds_angstrom": {"Al197": 1.769, "Al258": 1.771, "Ga2": 2.096}, "bond_angles_degrees": [85.9, 104.4, 132.2]}, {"atom": "As9", "bonds_angstrom": {"Ga18": 2.412, "Ga2": 2.437, "In17": 2.561}, "bond_angles_degrees": [95.7, 104.9, 114.5], "iao_charge": -0.22}, {"atom": "As16", "bonds_angstrom": {"Ga8": 2.417, "Ga22": 2.42, "In19": 2.578}, "bond_angles_degrees": [95.4, 95.7, 105.9], "iao_charge": -0.19, "iao_charge_in_the_clean_stack": -0.22}, {"atom": "Ga2", "bonds_angstrom": {"H122": 1.57, "O118": 1.883, "O121": 2.096, "As9": 2.437}, "bond_angles_degrees": [82.3, 92.7, 93.8, 105.9, 126.4, 127.7], "iao_charge": 0.55}, {"atom": "As10", "bonds_angstrom": {"Ga20": 2.484, "In21": 2.603, "In7": 2.69}, "bond_angles_degrees": [92.0, 102.3, 116.5], "iao_charge": -0.23}, {"atom": "O124", "bonds_angstrom": {"Al187": 1.677, "Ga4": 1.806}, "bond_angles_degrees": [143.0], "iao_charge": -0.9, "iao_charge_in_the_clean_stack": -0.86}], "distances_across_the_defect_angstrom": {"O119–O251": 3.01, "O251–O121": 3.11, "O121–As9": 3.32, "As9–As16": 3.32, "O119–As16": 3.72, "O119–O121": 3.82}, "new_bonds_angstrom": {"Ga2–O121": 2.1, "O133–Al157": 2.24, "Al144–O186": 1.95, "Al161–O251": 1.76, "O165–Al213": 1.79, "Al179–O251": 1.8, "O219–Al226": 2.08}, "broken_bonds_angstrom": {"Ga2–As10": 3.17, "O124–Al161": 3.63, "Al172–O186": 2.61, "Al213–O251": 3.57}, "largest_move_of_a_host_atom_angstrom": {"beyond": 0.99}, "localised_orbitals": [{"spin": "both", "share_on_the_near_atoms": 0.56, "largest_shares": {"As9": 0.28, "As16": 0.17, "Ga8": 0.07, "Ga2": 0.05}}], "included_correction_for_periodic_images_eV": 0.33, "near_atoms_angstrom": {"As9": [0.86, 1.25, 1.71], "O119": [1.19, -2.03, -0.46], "O121": [0.86, 1.61], "As16": [-1.65, -0.93], "Al161": [1.4, -1.56, -2.07], "O126": [-2.05, 2.22, -0.97], "Ga2": [1.77, 2.68, -0.03], "O251": [0.04, -1.01, -3.06], "Al197": [-0.4, 2.84, -1.53], "O236": [2.76, -2.33], "Al213": [-2.62, 1.25, -2.32], "Al258": [2.17, 1.3, -2.74], "Ga4": [2.5, -2.75], "O201": [-1.29, 1.32, -3.51], "O118": [0.42, 3.92, -0.44], "In19": [-0.39, -2.62, 3.15], "Ga18": [2.49, 0.38, 3.25], "H122": [3.2, 2.57, -0.69], "Ga8": [-3.24, -2.53], "O128": [-2.27, -3.59, -0.4], "In17": [-0.32, 3.13, 2.99], "Al179": [-0.19, -4.42], "Ga22": [-3.22, 0.19, 3.13], "Al144": [-0.15, -2.55, -4.04], "O124": [3.89, -3.53, -0.32], "As10": [3.88, 4.52], "Al187": [4.48, -3.94, -1.83], "Ga20": [2.67, -5.76, 3.06], "In21": [5.49, 3.21, 3.03], "In7": [-5.92, 5.63]}}, "change of HSE06's formation energy in a cell of twice the area, eV": -0.05, "higher_forms_without_the_electronic_search": {"r²SCAN": [{"eV_higher": 0.54, "net_spin_moment_mu_B": 0, "new_bonds_angstrom": {"O121–Al161": 1.85, "Al161–O251": 1.83}, "broken_bonds_angstrom": {"O124–Al161": 4.0, "Al161–O216": 3.19, "O165–Al213": 2.97}}, {"eV_higher": 0.87, "net_spin_moment_mu_B": 0, "new_bonds_angstrom": {"Ga2–O121": 2.06}, "broken_bonds_angstrom": {"Ga2–As10": 3.17, "O165–Al213": 3.04}}, {"eV_higher": 1.06, "net_spin_moment_mu_B": 0, "new_bonds_angstrom": {"Al161–O251": 1.85}, "broken_bonds_angstrom": {"O124–Al161": 3.44, "O165–Al213": 3.22}}]}}], "charges_tried_and_not_held": {"HSE06": {"+3": "the charge or a change of bonds went elsewhere in the stack"}, "r²SCAN": {"+3": "a hole lay in the stack's own filled states, wholly or in part", "0": "the charge or a change of bonds went elsewhere in the stack"}}, "agreement_of_the_functionals": {"formation_energies_of_one_sign": "6 of 6"}, "run_times": ["r²SCAN relaxation in our DFT code, 40 runs (261 to 262 atoms): 155 to 2,479 s each on 16 vCPUs (AMD EPYC, AMD EPYC 9755, Intel Xeon, Intel Xeon 6975P-C, Intel Xeon Platinum 8488C).", "search of the defect's forms with the learned potential PET-MAD, 2 runs (261 atoms): 377 to 438 s each on 16 vCPUs (AMD EPYC).", "r²SCAN single point with a search for lower states in our DFT code, 8 runs (261 to 262 atoms): 114 to 242 s each on 32 vCPUs (AMD EPYC, AMD EPYC 9755).", "r²SCAN rough single points on the proposed forms in our DFT code, 3 runs (261 atoms): 152 to 232 s each on 16 vCPUs (AMD EPYC, Intel Xeon).", "relaxations with a learned potential, and not DFT, 8 runs (261 atoms): 7 to 17 s each on one shared H100.", "HSE06 relaxation in our DFT code, 11 runs (261 to 262 atoms): 330 to 1,490 s each on 32 vCPUs (AMD EPYC, Intel Xeon).", "HSE06 single point with a search for lower states in our DFT code (262 atoms): 55 s on one H200.", "HSE06 single point with a search for lower states in our DFT code, 11 runs (261 atoms): 55 to 63 s each on one H100.", "HISS single point with a search for lower states in our DFT code, 7 runs (261 to 262 atoms): 71 to 74 s each on one H100.", "TASK single point with a search for lower states in our DFT code, 6 runs (261 atoms): 15 to 19 s each on one H100.", "TASK single point with a search for lower states in our DFT code (262 atoms): 143 s on 32 vCPUs (AMD EPYC).", "r²SCAN relaxation in our DFT code (262 atoms): 17 s on one H100.", "HSE06 relaxation in our DFT code (524 atoms): 81 s on one H200.", "HSE06 relaxation in our DFT code, 6 runs (523 atoms): 67 to 170 s each on one H100."]}